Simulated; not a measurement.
{"formula": "Sr2AlSbSe5", "space_group": "Cmc2_1", "property": "band gap under pressure", "method": {"name": "r²SCAN+rVV10, from cells of slightly less and more volume with the shape and atoms relaxed, at 0 K", "program": "dft", "known_error": "In our tests of r²SCAN on nine mostly stiff crystals without moments, the gap's dE/d ln V was on average 1.0 eV from the measured one and its dE/dP 7 meV per GPa, though a soft crystal's error per GPa can be many times that."}, "notes": ["The slopes leave out spin–orbit coupling, which can change them.", "The remaining notes are on the crystal's structure and ground state.", "The gap in r²SCAN+rVV10 is typically 20 to 30% too narrow, by our tests."], "caution": "Some of these results are doubtful; see the notes after them.", "structure": {"cell": {"a": 4.091, "b": 18.236, "c": 12.946}, "sites": [["Sr", "4a", 0, 0.1135, 0], ["Sr", "4a", 0, 0.1255, 0.3542], ["Al", "4a", 0, 0.4475, 0.2639], ["Sb", "4a", 0, 0.2042, 0.6499], ["Se", "4a", 0, 0.0246, 0.6668], ["Se", "4a", 0, 0.2866, 0.0016], ["Se", "4a", 0, 0.3202, 0.3137], ["Se", "4a", 0, 0.3472, 0.6753], ["Se", "4a", 0, 0.4928, 0.9242]], "relaxed_in": "r²SCAN+rVV10", "starting_structure": "a calculated one from the Alexandria database"}, "values": {"gap_slope_with_pressure_meV_per_GPa": -24.3, "gap_slope_with_log_volume_eV": 1.08, "least_direct_gap_slope_with_log_volume_eV": 0.06, "hydrostatic_bulk_modulus_GPa": 44.3}, "ground_state": {"method": "r²SCAN+rVV10", "program": "dft", "energy_above_hull_meV_per_atom": 12, "band_gap_eV": 1.61, "band_gap_with_spin_orbit_eV": 1.54, "magnetic_order": "none"}, "notes_on_the_results": {"notes": ["With 2% less and more volume (steps of 0.02 in ln V), and the shape and atoms relaxed, the pressure changes by +0.93 and −0.84 GPa, which is a bulk modulus of 44.3 GPa. Each 1% of volume changes a by 0.23%, b by 0.38% and c by 0.38%.", "The r²SCAN+rVV10 gap changes by −22 meV when squeezed and by +21 meV when stretched, so dE/d ln V is 1.08 eV and dE/dP is −24.3 meV per GPa.", "The least direct gap changes by −1 meV when squeezed and by +2 meV when stretched, so its dE/d ln V is 0.06 eV and its dE/dP is −1.4 meV per GPa.", "A slope of under 1 eV in the volume is within the method's error, so even its sign is unsure."]}, "run_times": {"this_property": ["r²SCAN+rVV10 relaxation in a fixed cell, 6 runs (18 atoms, 80 k-points): from 21 s (1 step) to 85 s (8 steps) on 16 vCPUs (AMD EPYC), summing to 5.7 min.", "r²SCAN+rVV10 single point with band energies, 3 runs (18 atoms, 20 k-points, bands at 58 k-points): 24 to 31 s each on 16 vCPUs (AMD EPYC), summing to 83 s.", "Together these used 1.9 vCPU-hours."]}}